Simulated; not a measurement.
{"formula": "AgMoF6", "space_group": "P-1", "property": "relaxed structure and formation energy", "method": {"name": "r²SCAN+U (U = 2.7 eV on Mo)", "program": "dft", "known_error": "On oxides and halides with a U in our tests, it missed measured formation enthalpies by 0.03 eV per atom and volumes by 1% on average. Its competing phases and elements may have used any of our builds. Put on one zero, their energies agreed within 0.13 meV per atom in nine of ten, but about one magnetic run in fifty ended in another state."}, "notes": ["The hull is built from a list of measured and predicted phases of these elements, in the same method. Most of those were relaxed by a learned potential and then loosely by DFT, which in a few left the potential's cell as it was.", "The energies of the metals with a U, and of O₂, F₂ and Cl₂, each have a shift that is fitted to measured formation enthalpies.", "In our tests on fluorides of Cr and Co, the method favoured the metal's higher valence by about 0.2 eV per metal atom, which bears on the energy above the hull.", "A label such as F1 counts that element's sites, in the structure's order.", "The formation energy is relative to fcc Ag, Mo's fitted energy and F₂'s fitted energy.", "Our list of phases has no other structure of this formula, so none was compared.", "The gap in r²SCAN+U may be too narrow, but a U on Mo or W can also open a gap in a crystal that is really a metal.", "r²SCAN+U can choose the wrong magnetic order, or give one to a crystal that really has none.", "A U can give moments to a compound with one d electron that really has none, as it does the metal SrVO₃, and VO₂, whose ions really pair."], "caution": "Some of these results are doubtful; see the notes after them.", "structure": {"cell": {"a": 5.108, "b": 5.257, "c": 6.091, "alpha": 116.05, "beta": 90.23, "gamma": 118.69}, "sites": [["Ag", "1a", 0, 0, 0], ["Mo", "1f", 0.5, 0, 0.5], ["F", "2i", 0.122, 0.8403, 0.2884], ["F", "2i", 0.287, 0.8503, 0.7178], ["F", "2i", 0.4366, 0.5746, 0.2909]], "relaxed_in": "r²SCAN+U (U = 2.7 eV on Mo)", "before_relaxation": {"source": "a guess, made by putting other elements into another crystal's structure, and relaxing or resizing it with learned potentials", "space_group": "P-1", "cell": {"a": 5.241, "b": 5.245, "c": 5.828, "alpha": 116.63, "beta": 90.62, "gamma": 119.04}, "sites": [["Ag", "1a", 0, 0, 0], ["Mo", "1f", 0.5, 0, 0.5], ["F", "2i", 0.1212, 0.8346, 0.2826], ["F", "2i", 0.299, 0.8485, 0.7239], ["F", "2i", 0.4482, 0.5726, 0.2797]]}}, "values": {"formation_energy_eV_per_atom": -2.306, "energy_above_hull_meV_per_atom": 0, "band_gap_eV": 1.13, "gap_is_direct": false, "least_direct_gap_eV": 1.23, "density_g_per_cm3": 4.26, "volume_Å3_per_atom": 15.5, "magnetic_order": "ferromagnetic", "kind_of_order_is_decided_in_this_method": false, "net_moment_μB_per_formula_unit": 1.0, "dimensions_of_bonding": 3, "is_polar": false, "nearest_neighbours_Å": {"Mo–F": 1.88, "Ag–F": 2.38}, "neighbours": {"Ag": "6 F (2 at 2.38, 2 at 2.44 and 2 at 2.46 Å) [AgF₆ octahedron, angles 84 to 96°]", "Mo": "6 F (2 at 1.88, 2 at 1.89 and 2 at 1.92 Å) [MoF₆ octahedron, angles 87 to 93°]", "F1": "1 Mo at 1.89 Å and 1 Ag at 2.44 Å (Mo–F–Ag 132°)", "F2": "1 Mo at 1.92 Å and 1 Ag at 2.38 Å (Mo–F–Ag 136°)", "F3": "1 Mo at 1.88 Å and 1 Ag at 2.46 Å (Mo–F–Ag 138°)"}, "shortest_distances_of_other_pairs_Å": {"Ag–Mo": 3.97}, "lowest_mixture_of_other_formulas": [{"formula": "MoF6", "space_group": "Pnma", "share_of_atoms": 0.438, "formation_energy_eV_per_atom": -2.567, "structure_is_from": "the Materials Project"}, {"formula": "MoF5", "space_group": "C2/m", "share_of_atoms": 0.375, "formation_energy_eV_per_atom": -2.623, "structure_is_from": "the Materials Project"}, {"formula": "Ag2F", "space_group": "P-3m1", "share_of_atoms": 0.188, "formation_energy_eV_per_atom": -0.854, "structure_is_from": "the Materials Project"}], "energy_above_that_mixture_meV_per_atom": -39}, "notes_on_the_results": {"notes": ["DFT reaches this structure both by itself and after a learned potential has taken the relaxation's first steps. No distortion of lower symmetry was looked for, except any that an order of spins or orbitals brings, so the crystal may be unstable against one.", "Another state ties with parallel spins, which are shown by convention.", "The lowest orders that were compared lie within 1 meV per magnetic atom of each other, so in this method the crystal would order only below about 10 K, if at all, unless other pairs of spins couple more strongly.", "Through its 6 F, Ag shares corners with 6 Mo. Through its 6 F, Mo shares corners with 6 Ag.", "The magnetic order is undecided, since the lowest states are too close to rank with confidence.", "The gap depends on the order: in r²SCAN+U and on the same k-points, another state, with opposed spins and no net moment, has a gap that is 0.24 eV wider.", "Occupations of the d shells' natural orbitals, out of 1 for each spin, with U = 2.7 eV on Mo: Mo, majority 0.97, 0.34, 0.33, 0.29, 0.28 and minority 0.32 × 2, 0.26, 0.25, 0.20.", "The electrons with a U may settle in several states, and this is the lowest that a search found in this cell.", "The band gap is indirect, from Γ to the zone-boundary point k = (0.5, −0.5, 0). Both edges of the gap belong to the majority spin. The least direct gap within one spin lies at Γ. Here k is in the reciprocal axes of the conventional cell."]}, "run_times": {"relaxation_and_ground_state": ["The learned potential PET-MAD, first guess at the structure, which DFT may not use (8 atoms): 15 s on 4 vCPUs (AMD EPYC).", "r²SCAN+U single point, 14 runs (8 atoms): from 8 s (48 k-points, spin-polarised, light settings) to 18 s (100 k-points, spin-polarised) on 4 vCPUs (AMD EPYC), summing to 2.9 min.", "r²SCAN+U single point, 10 runs (spin-polarised): from 7 s (16 atoms, 40 k-points, light settings) to 18 s (16 atoms, 144 k-points) on 16 vCPUs (AMD EPYC), summing to 1.9 min.", "r²SCAN+U search for the lowest filling of the orbitals, 3 runs (8 atoms, 3×3×3 k-mesh, spin-polarised, light settings): 20 s to 1.9 min each on 4 vCPUs, summing to 3.0 min.", "r²SCAN+U relaxation, 2 runs (8 atoms, spin-polarised): 13 s (60 k-points, 9 steps) and 39 s (100 k-points, 15 steps) on 16 vCPUs (AMD EPYC).", "r²SCAN+U single point with band energies, 2 runs (8 atoms, 288 k-points, spin-polarised): 14 s (bands at 29 k-points) and 23 s (bands at 259 k-points) on 16 vCPUs (AMD EPYC).", "Together these used 78 vCPU-minutes."]}}